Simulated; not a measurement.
{"formula": "Cs2HfF6", "space_group": "P-3m1", "property": "the electronic and static permittivities, Born charges and optical vibrations at Γ", "method": {"name": "the dielectric response, starting from the crystal as relaxed in BLYP", "program": "our DFT code", "run_in": "BLYP", "as_run": ["Our DFT code calculated the response to a field and the vibrations at Γ by perturbation theory in BLYP, for the relaxed crystal."], "by_quantity": ["birefringence: BLYP, of the electrons alone, at long wavelengths; in size", "refractive index: BLYP, of the electrons alone, at long wavelengths"], "in_general": "Perturbation theory gives the electronic permittivity and, except in most magnets, the Born charges. Where it can't take the ground state's functional, another stands in. Harmonic vibrations give the ions' part. Against measurements, r²SCAN's electronic permittivity was typically 5% off (HSE06's 2%), at worst 31% high or 66% low, and the top frequency 3%. Across 120 crystals, r²SCAN's static permittivity was typically 4% off below 20, and 21% above. Our DFT code gives the electrons' response and force constants. A repeat uses VASP. Our own scripts take slopes where runs give only forces or Berry phases, impose symmetry and sum rules, find the modes, and apply Gonze and Lee's formulas."}, "notes": ["Our DFT code calculated the response to a field and the vibrations at Γ by perturbation theory in BLYP, for the relaxed crystal."], "values": {"electronic_permittivity": 2.15, "static_permittivity": 11.3, "refractive_index": 1.467, "birefringence": 0.021, "lowest_optical_vibration_at_Γ_in_cm⁻¹": 28, "highest_vibration_at_Γ_without_the_longitudinal_shift_in_cm⁻¹": 546, "highest_vibration_at_Γ_with_the_longitudinal_shift_in_cm⁻¹": 546}, "structure": {"cell": {"a": 6.592, "c": 5.277}, "sites": [["Cs", "2d", "1/3", "2/3", 0.3157], ["Hf", "1a", 0, 0, 0], ["F", "6i", 0.1482, 0.8518, 0.7855]], "relaxed_in": "BLYP", "starting_structure": "a measured one from the Crystallography Open Database"}, "notes_on_the_results": {"notes": ["Electronic permittivity ε∞, with the ions held: 2.17 in the plane of a and b and 2.11 along c, with a mean of 2.15. Well below the gap and above the vibrations, the mean gives a refractive index of 1.467, and the birefringence is 0.021, with the lower index for a field along c.", "Born charges in e, as means over directions: Cs +1.32, Hf +4.23, F −1.15 (principal values −1.83, −0.86 and −0.75).", "Static permittivity, with the ions free and the cell held: 10.1 in the plane of a and b and 13.7 along c, with a mean of 11.3. Of the 9.13 that the ions add to the mean, 4.33 comes from the vibration at 54 cm⁻¹ (kinetic energy 52% Cs, 25% F and 23% Hf) and 3.33 from that at 38 cm⁻¹ (52% Cs, 26% Hf and 21% F). The polar vibrations' mean frequency, weighted by what each adds and taken over inverse squares, is 48 cm⁻¹.", "Optical vibrations at Γ, without the longitudinal shift, in cm⁻¹: 28, 38*, 40, 49 (×2), 54* (×2), 57 (×2), 125* (×2), 134, 169*, 194* (×2), 226 (×2), 236, 435*, 439* (×2), 443 (×2), 546. Those marked * are infrared-active. The lowest one's kinetic energy is 100% F, and the highest one's 100% F. With the field that a long polar wave brings, the polar vibrations reach 497 cm⁻¹ at most, so the highest frequency is still the 546 of one that isn't polar."]}, "run_times": {"this_calculation": ["Our DFT code, BLYP DFPT Γ-point phonons, permittivity and Born charges with their ground state (9 atoms, 60 k-points): 1.7 min on 4 vCPUs (AMD EPYC)."]}}